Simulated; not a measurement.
{"material": "amorphous Ta₅₆Pb₂₉Ti₈Ge₇ oxide", "family": "optical oxide films and glasses", "design": {"base": "Ta", "second": "Ti", "second_percent": 8, "third": "Pb", "third_percent": 29, "fourth": "Ge", "fourth_percent": 7}, "nominal_atomic_percent": {"Ge": 2.34, "O": 66.56, "Pb": 9.7, "Ta": 18.73, "Ti": 2.68}, "method": "One cell of this glass, which learned potentials quenched from the melt and DFT then relaxed. One cell's values scatter about the glass's. Springs kept the hot anions from pairing. So fast a quench leaves more disorder than a real glass has, and the composition may really crystallise or unmix. VASP then calculated the cells in r²SCAN+rVV10 at one k-point, without spin. A learned potential proposes how the ions follow a strain or a field, and directions in which it slides are pinned. That can leave one cell's modulus a fifth too high. The moduli are Voigt's averages, an upper bound. Neighbours are counted within 1.32 times the cation's usual distance to its three nearest anions, and their means are over the cations. The mean bond length averages each kind of bond's median. The formation energy is from the elements' crystals and molecules, with no correction. The electrons' responses are plain r²SCAN's. The spectrum is of independent electrons on a finer mesh, with the empty bands raised by HSE06's shift. Tauc's line is fitted where α is 30,000 to 200,000 per cm, and no gap is given where it ends well below the cells' lowest transitions. The index is at 633 nm, from ε∞ in a finite field, with that spectrum's dispersion.", "check_against_measurements": {"summary": "Against measurements on dense films and bulk glasses of oxides and oxynitrides, this method's mean error, and its root-mean-square error in a change, were: density 1% low and 5% (45 cases); Young's modulus 18% low and 21% (29 cases); index 1% high and 3% (34 cases); dielectric constant κ 3% low and 37% (76 cases); Tauc gap 13% low and 23% (31 cases, and 1 with no value). Over amorphous materials of all sorts, they were 1% high and 2% for 50 bond lengths, and 1% high and 13% for 53 coordination numbers. No formation energy or thermal conductivity was compared.", "properties": {"density": {"bar": "met", "least_change_taken_as_resolved": "12%"}, "Young's modulus": {"bar": "missed, with an error in a change of 21% (23% among films), against a bar of 11% and 64% for predicting no change", "least_change_taken_as_resolved": "26%"}, "refractive index": {"bar": "missed, with an error in a change of 4.1% among films, against a bar of 3.5% and 19% for predicting no change", "least_change_taken_as_resolved": "7%"}, "dielectric constant κ": {"bar": "missed, with an error in a change of 37% (45% among films), against a bar of 15% and 90% for predicting no change", "least_change_taken_as_resolved": "57%"}, "Tauc gap": {"bar": "missed, with an error in a change of 23%, against a bar of 9% and 39% for predicting no change", "least_change_taken_as_resolved": "26%"}, "mean bond length": {"bar": "missed, with an error in a change of 2.7% among films, against a bar of 2% and 22% for predicting no change", "least_change_taken_as_resolved": "4%"}, "mean coordination number": {"bar": "missed, with an error in a change of 13% (15% among films), against a bar of 10% and 69% for predicting no change", "least_change_taken_as_resolved": "17%"}}}, "atoms_in_the_cell": {"Ge": 3, "O": 66, "Pb": 9, "Ta": 18, "Ti": 3}, "density_g_per_cm3": 7.448, "youngs_modulus_gpa": 61.292, "mean_coordination": 5.667, "mean_bond_length_angstrom": 2.144, "formation_energy_ev_per_atom": -2.625, "bulk_modulus_gpa": 56.419, "shear_modulus_gpa": 23.235, "failures": [], "structure_from_the_learned_potential": {"cubic_cell_side_angstrom": 11.557, "positions_angstrom": {"Ge": [[2.984, 5.314, 11.024], [10.283, 7.362, 7.254], [11.019, 10.328, 3.649]], "O": [[11.237, 6.427, 0.09], [7.775, 10.296, 5.841], [11.311, 11.017, 5.185], [4.678, 6.751, 4.642], [7.668, 4.157, 8.627], [0.708, 1.328, 7.028], [11.262, 7.283, 5.807], [0.716, 10.766, 8.913], [0.025, 5.821, 3.54], [4.271, 5.701, 0.571], [3.181, 3.951, 10.015], [5.237, 4.675, 7.128], [7.085, 0.225, 1.385], [6.569, 5.054, 4.859], [4.304, 9.302, 5.152], [9.594, 9.303, 3.812], [3.987, 9.291, 10.34], [9.25, 0.466, 0.207], [0.675, 9.397, 2.806], [2.263, 10.661, 0.48], [11.071, 7.815, 8.713], [2.404, 5.399, 3.829], [4.293, 1.007, 6.569], [9.209, 8.676, 6.801], [10.113, 2.859, 8.163], [6.707, 8.962, 3.914], [9.936, 11.179, 7.571], [11.169, 3.895, 1.654], [0.495, 2.848, 10.767], [7.138, 7.34, 6.163], [4.758, 7.521, 7.496], [8.197, 0.68, 3.899], [4.651, 9.972, 7.876], [6.852, 2.273, 5.842], [0.931, 8.87, 10.833], [2.174, 6.541, 10.124], [9.42, 4.138, 10.865], [9.225, 3.855, 4.611], [7.141, 5.53, 0.054], [1.133, 4.819, 6.339], [1.773, 4.881, 0.77], [5.106, 6.688, 9.925], [8.314, 11.439, 9.556], [8.987, 5.311, 1.953], [6.66, 0.069, 7.609], [8.936, 2.591, 1.847], [6.916, 4.057, 2.425], [7.093, 9.046, 8.625], [6.387, 8.469, 11.048], [2.18, 0.061, 3.081], [7.257, 2.51, 11.224], [11.398, 5.093, 9.462], [5.728, 0.231, 10.167], [2.353, 8.79, 8.485], [2.427, 7.429, 5.989], [10.631, 0.139, 2.559], [9.533, 5.807, 7.477], [5.692, 7.331, 2.088], [1.703, 2.849, 3.004], [5.113, 2.3, 8.43], [4.148, 3.133, 5.013], [3.006, 8.152, 2.735], [4.455, 10.142, 2.547], [8.684, 6.808, 4.126], [3.112, 0.103, 9.294], [1.997, 10.366, 6.397]], "Pb": [[1.398, 3.466, 8.52], [1.0, 1.255, 1.356], [10.491, 0.828, 9.746], [5.708, 4.031, 9.779], [10.311, 7.261, 2.215], [9.139, 1.919, 5.771], [6.149, 11.433, 4.75], [2.37, 1.459, 5.04], [4.653, 4.656, 3.305]], "Ta": [[8.815, 0.813, 2.135], [7.332, 0.661, 11.093], [8.128, 4.993, 3.762], [4.742, 0.336, 8.471], [8.195, 8.56, 4.984], [9.449, 4.425, 8.796], [11.248, 4.416, 11.358], [3.222, 8.981, 6.799], [5.329, 8.497, 9.326], [1.193, 6.204, 5.239], [5.601, 6.341, 6.212], [1.189, 4.561, 2.565], [8.065, 10.443, 7.828], [5.25, 2.792, 6.502], [2.517, 10.019, 2.189], [5.851, 6.841, 0.254], [0.298, 11.142, 7.091], [4.754, 8.464, 3.44]], "Ti": [[8.016, 4.06, 0.968], [0.508, 7.277, 10.175], [2.207, 9.952, 9.956]]}}, "structure_relaxed_by_dft": {"cubic_cell_side_angstrom": 11.339, "positions_angstrom": {"Ge": [[3.158, 5.322, 10.781], [10.204, 7.382, 6.834], [10.858, 10.448, 3.674]], "O": [[11.014, 6.576, 11.106], [7.487, 10.343, 5.745], [11.209, 11.226, 5.176], [4.78, 6.394, 4.797], [7.114, 5.541, 8.096], [0.864, 1.404, 7.267], [11.321, 7.366, 5.518], [0.775, 10.586, 8.978], [0.063, 6.01, 3.197], [3.953, 5.776, 0.961], [3.642, 3.776, 10.152], [4.972, 4.323, 6.951], [6.733, 0.363, 1.404], [6.968, 4.995, 5.154], [4.177, 8.983, 5.322], [9.341, 9.577, 3.655], [3.756, 8.765, 10.391], [8.851, 10.726, 0.629], [0.682, 9.33, 2.98], [2.285, 10.435, 0.598], [10.723, 7.96, 8.394], [2.339, 5.044, 3.503], [4.213, 0.621, 6.533], [9.154, 8.762, 6.498], [8.871, 3.098, 7.896], [6.486, 9.008, 3.714], [9.722, 11.234, 7.498], [10.596, 4.199, 1.128], [0.54, 3.022, 10.007], [6.908, 7.533, 5.955], [4.715, 7.18, 7.638], [8.068, 0.903, 3.724], [4.369, 9.57, 7.925], [6.671, 2.169, 5.774], [0.913, 8.706, 10.803], [1.76, 5.767, 9.745], [9.133, 4.454, 10.381], [9.643, 3.971, 4.453], [6.831, 5.023, 0.307], [0.917, 4.562, 5.883], [1.668, 4.689, 0.589], [4.742, 6.349, 10.078], [8.439, 10.476, 9.554], [8.846, 5.795, 1.961], [6.636, 0.079, 7.838], [8.9, 2.34, 1.006], [7.5, 3.882, 2.615], [6.931, 8.669, 8.357], [6.421, 8.012, 10.944], [2.18, 0.228, 3.05], [7.243, 1.43, 10.253], [10.819, 5.253, 8.778], [5.629, 10.38, 9.982], [2.11, 8.248, 8.579], [2.521, 6.889, 6.049], [10.55, 0.408, 2.477], [9.345, 5.871, 6.815], [5.717, 6.988, 2.344], [0.967, 2.754, 2.814], [4.827, 2.087, 8.368], [3.972, 2.787, 4.809], [2.908, 7.938, 2.996], [4.391, 9.861, 2.674], [8.759, 7.002, 4.17], [3.188, 0.094, 9.483], [1.726, 9.826, 6.487]], "Pb": [[1.989, 3.318, 8.313], [0.944, 1.174, 1.091], [9.59, 1.38, 9.526], [5.854, 3.693, 9.589], [10.257, 7.666, 1.772], [9.028, 1.945, 5.587], [5.928, 0.021, 4.228], [1.778, 1.799, 4.802], [4.666, 4.535, 3.37]], "Ta": [[8.594, 0.773, 1.942], [7.145, 11.077, 10.922], [8.363, 5.107, 3.876], [4.725, 0.137, 8.389], [8.004, 8.666, 4.785], [8.923, 4.845, 8.393], [11.212, 4.706, 10.622], [3.044, 8.528, 6.856], [5.252, 8.253, 9.318], [1.256, 6.017, 4.936], [5.915, 6.051, 6.517], [0.866, 4.525, 2.28], [7.976, 10.106, 7.692], [4.999, 2.474, 6.366], [2.53, 9.864, 2.357], [5.739, 6.506, 0.533], [0.31, 11.014, 7.233], [4.673, 8.084, 3.708]], "Ti": [[8.468, 4.259, 1.057], [0.659, 7.433, 9.609], [2.261, 9.813, 10.059]]}}, "run_times": ["melt and quench on the learned potential PET-MAD-S 1.6 (with VASP's single points, to correct its pressure), 6 runs (96 to 102 atoms): 8,726 to 9,168 s each on 4 vCPUs (AMD EPYC).", "r²SCAN+rVV10 relaxation in VASP, 6 runs (96 to 102 atoms): 1,599 to 7,457 s each on 16 vCPUs (AMD EPYC).", "r²SCAN response to a field in VASP, 4 runs (96 to 102 atoms): 2,172 to 2,923 s each on 16 vCPUs (AMD EPYC).", "r²SCAN response to a field in VASP (again, by damped steps, as the Born charges had missed their sum rule), 4 runs (96 to 102 atoms): 2,531 to 4,950 s each on 16 vCPUs (AMD EPYC, Intel Xeon).", "r²SCAN+rVV10 force constants in VASP, 4 runs (96 to 102 atoms): 1,042 to 2,173 s each on 16 vCPUs (AMD EPYC, Intel Xeon).", "r²SCAN+rVV10 elastic constants in VASP, 6 runs (96 to 102 atoms): 1,098 to 3,086 s each on 16 vCPUs (AMD EPYC).", "HSE06 levels in VASP, 4 runs (96 to 102 atoms): 269 to 531 s each on 16 vCPUs (AMD EPYC).", "r²SCAN optical spectrum in VASP, 4 runs (96 to 102 atoms): 415 to 1,358 s each on 16 vCPUs (AMD EPYC)."]}